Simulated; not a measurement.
{"formula": "VMn2Co3", "space_group": "Cmmm", "property": "magnetic ground state among collinear orders", "method": {"name": "r²SCAN", "program": "dft", "known_error": "On metals of V to Ni other than oxides and halides in our tests, it told rightly whether a magnet has a net moment or is an antiferromagnet in 82 of 96, made strong magnets' net moments 14% too large on average, and gave moments to 13 of 22 that have no magnetic order. Its competing phases and elements may have used any of our builds. Put on one zero, their energies agreed within 0.13 meV per atom in nine of ten, but about one magnetic run in fifty ended in another state."}, "notes": ["The moments are spins alone, and a site's is that within a sphere whose radius is about 0.4 of its atom's shortest bond.", "A label such as Mn1 counts that element's sites, in the structure's order.", "The polarisation is averaged over about 0.1 eV.", "Moments that are too large can reverse the polarisation's sign, as they do in iron.", "In our tests r²SCAN made most magnetic metals' net moments too large, a few by over half. A weak moment can be several times too large, and even a large one may not be real.", "r²SCAN's large moments on Mn made several metals' volumes over 5% too large in our tests."], "caution": "Some of these results are doubtful; see the notes after them.", "values": {"magnetic_order": "ferrimagnetic", "kind_of_order_is_decided_in_this_method": true, "net_moment_μB_per_formula_unit": 9.93, "magnetisation_T": 1.62, "site_moments_μB": {"V": -0.66, "Mn1": 3.21, "Mn2": 3.45, "Mn3": 3.39, "Co1": 1.5, "Co2": 1.44}, "spin_polarisation_at_fermi_level_percent": 73, "list_of_orders": [{"order": "parallel spins on Mn1, Mn2, Mn3, Co1 and Co2 with V opposed", "energy_meV_per_magnetic_atom": 0}, {"order": "spins opposed in none of the Co1–Mn1 pairs at 2.48 Å, none of the Co2–Mn1 pairs at 2.49 Å, all of the Co2–Mn3 pairs at 2.49 Å and none of the Co1–Mn2 pairs at 2.51 Å", "energy_meV_per_magnetic_atom": 66}, {"order": "spins opposed in none of the Co1–Mn1 pairs at 2.48 Å, none of the Co2–Mn1 pairs at 2.49 Å, none of the Co2–Mn3 pairs at 2.49 Å and all of the Co1–Mn2 pairs at 2.51 Å", "energy_meV_per_magnetic_atom": 107}, {"order": "spins opposed in all of the Co1–Mn1 pairs at 2.48 Å, all of the Co2–Mn1 pairs at 2.49 Å, none of the Co2–Mn3 pairs at 2.49 Å and none of the Co1–Mn2 pairs at 2.51 Å", "energy_meV_per_magnetic_atom": 120}]}, "structure": {"cell": {"a": 4.068, "b": 12.189, "c": 5.756}, "sites": [["V", "4i", 0, 0.337, 0], ["Mn", "2a", 0, 0, 0], ["Mn", "2d", 0, 0, 0.5], ["Mn", "4j", 0, 0.333, 0.5], ["Co", "4l", 0, 0.5, 0.2455], ["Co", "8n", 0, 0.1694, 0.241]], "relaxed_in": "r²SCAN", "starting_structure": "a calculated one from the Alexandria database"}, "ground_state": {"method": "r²SCAN", "program": "dft", "energy_above_hull_meV_per_atom": 0}, "notes_on_the_results": {"notes": ["By their coarse meshes of k-points, the list's energies can be several meV off.", "Spins are opposed in all of the Co1–V pairs at 2.44 Å and in all of the Co2–V pairs at 2.47 Å.", "This is the lowest state found from 34 collinear starts. The list's distances and energies, per V or Mn or Co atom, are from rougher runs with fewer k-points, on the structure relaxed from parallel spins. With the two compared states relaxed and with the full k-points, the best other state whose large spins aren't parallel lies 63 meV per V or Mn or Co atom higher. The list leaves out further states, from +116 up."]}}